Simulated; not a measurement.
{"formula": "Sr2AlSbO6", "space_group": "Fm-3m", "property": "orbital make-up of the electronic states", "method": {"name": "r²SCAN, with Löwdin's projections of the states", "program": "our DFT code", "known_error": "In our tests on 61 crystals, our DFT code and VASP agreed within 0.05 eV on a centre and 1 point on a share nine times in ten, but another choice of orbitals often changes a share by 10 to 60% of itself, and typically moves a centre by 0.1 eV, or by 0.3 for an early metal's d and 0.7 for a metal's p."}, "notes": ["Our DFT code projects the states on free atoms' orbitals, made orthogonal by Löwdin's method, and our own script averages over energy, so counts and shares are approximate.", "A shell's centre is the mean energy of the middle 80% of its filled states, over all its element's atoms, and its marks are the means around their 10% and 90% points. Its count includes its share of the bonds, so a formally empty shell has one too.", "What a shell has below the lowest energy that is counted, as in the 2s bands of N, O and F, is left out, so its count can be short.", "Energies are from the valence-band top, and states are counted down to −12 eV, or −17 for Sb 5s. A shell may have gaps between its marks, so its centre is a mean and needn't be a level. Weight in a distant band can pull a mark far out, and the centre too.", "The shares of the highest filled and the lowest empty state are means over any states that are degenerate with them. Those within 0.3 eV can differ, since a flatter band nearby can outweigh that state.", "The empty d shell of Sr is projected on for the shares, and not for the counts.", "The d shell of Sr is wide enough to take in part of the neighbours' states, so its weight in the filled states can be too high.", "These states are calculated without spin–orbit coupling, which would split Sb 5p.", "The remaining notes are on the crystal's structure and ground state.", "The gap in r²SCAN is typically 20 to 30% too narrow, by our tests."], "caution": "Some of these results are doubtful; see the notes after them.", "values": {"filled_shells": {"Al 3p": {"electrons_per_atom": 0.7, "centre_eV": -4.35, "lower_mark_eV": -7.0, "upper_mark_eV": -2.3}, "Sb 5s": {"electrons_per_atom": 0.6, "centre_eV": -8.47, "lower_mark_eV": -9.3, "upper_mark_eV": -7.5}, "Sb 5p": {"electrons_per_atom": 1.1, "centre_eV": -5.1, "lower_mark_eV": -6.4, "upper_mark_eV": -2.9}, "O 2p": {"electrons_per_atom": 5.2, "centre_eV": -2.32, "lower_mark_eV": -5.6, "upper_mark_eV": -0.7}}, "shares_within_0.3_eV_of_the_valence_band_top_percent": {"O 2p": 97, "Sr 4d": 2, "the rest": 1}, "shares_within_0.3_eV_of_the_conduction_band_bottom_percent": {"Sb 5s": 40, "O 2p": 16, "Al 3p": 1, "the rest": 43}, "shares_of_the_highest_filled_state_percent": {"O 2p": 99, "the rest": 1}, "shares_of_the_lowest_empty_state_percent": {"Sb 5s": 40, "O 2p": 13, "the rest": 47}}, "structure": {"cell": {"a": 7.771}, "sites": [["Sr", "8c", 0.25, 0.25, 0.25], ["Al", "4a", 0, 0, 0], ["Sb", "4b", 0.5, 0.5, 0.5], ["O", "24e", 0.2464, 0, 0]], "relaxed_in": "r²SCAN", "starting_structure": "a calculated one from the Open Quantum Materials Database"}, "ground_state": {"method": "r²SCAN", "program": "our DFT code", "energy_above_hull_meV_per_atom": 0, "magnetic_order": "none"}, "notes_on_the_results": {"notes": ["The rest of the states lies in shells that aren't named, such as most elements' outer s, or in no orbital, as between the atoms. At the conduction-band bottom it is so large that the named shells are a poor description. Most metals' empty p shells aren't projected on, so their neighbours' counts and shares take in part of that weight."]}, "run_times": {"this_property": ["Our DFT code, r²SCAN single point with density of states, 2 runs (10 atoms, 6×6×6 k-mesh, 13×13×13 k-mesh for the density of states): 3 to 5 s each on 16 vCPUs.", "Of these, the runs added for the analysis of the shells used 48 vCPU-seconds.", "Of these, the runs added for the analysis of the band edges used 80 vCPU-seconds."]}}